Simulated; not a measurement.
{"formula": "K2CaTa2O7", "space_group": "I4/mmm", "property": "orbital make-up of the electronic states", "method": {"name": "r²SCAN, with Löwdin's projections of the states", "program": "our DFT code", "known_error": "In our tests on 61 crystals, our DFT code and VASP agreed within 0.05 eV on a centre and 1 point on a share nine times in ten, but another choice of orbitals often changes a share by 10 to 60% of itself, and typically moves a centre by 0.1 eV, or by 0.3 for an early metal's d and 0.7 for a metal's p."}, "notes": ["Our DFT code projects the states on free atoms' orbitals, made orthogonal by Löwdin's method, and our own script averages over energy, so counts and shares are approximate.", "A shell's centre is the mean energy of the middle 80% of its filled states, over all its element's atoms, and its marks are the means around their 10% and 90% points. Its count includes its share of the bonds, so a formally empty shell has one too.", "What a shell has below the lowest energy that is counted, as in the 2s bands of N, O and F, is left out, so its count can be short.", "Energies are from the valence-band top, and states are counted down to −12 eV, or −17 for K 3p. A shell may have gaps between its marks, so its centre is a mean and needn't be a level. Weight in a distant band can pull a mark far out, and the centre too.", "The shares of the highest filled and the lowest empty state are means over any states that are degenerate with them. Those within 0.3 eV can differ, since a flatter band nearby can outweigh that state.", "The rest of the states lies in shells that aren't named, such as most elements' outer s, or in no orbital, as between the atoms. Most metals' empty p shells aren't projected on, so their neighbours' counts and shares take in part of that weight.", "The empty d shell of Ca is projected on for the shares, and not for the counts.", "The d shell of Ca is wide enough to take in part of the neighbours' states, so its weight in the filled states can be too high.", "These states are calculated without spin–orbit coupling, which would split Ta 5d.", "The remaining notes are on the crystal's structure and ground state.", "The gap in r²SCAN is typically 20 to 30% too narrow, by our tests."], "values": {"filled_shells": {"K 3p": {"electrons_per_atom": 6.0, "centre_eV": -11.92, "lower_mark_eV": -12.1, "upper_mark_eV": -11.8}, "Ta 5d": {"electrons_per_atom": 2.4, "centre_eV": -3.79, "lower_mark_eV": -5.3, "upper_mark_eV": -1.9}, "O 2p": {"electrons_per_atom": 5.0, "centre_eV": -2.27, "lower_mark_eV": -4.7, "upper_mark_eV": -0.6}}, "shares_within_0.3_eV_of_the_valence_band_top_percent": {"O 2p": 97, "Ca 3d": 1, "the rest": 1}, "shares_within_0.3_eV_of_the_conduction_band_bottom_percent": {"Ta 5d": 94, "O 2p": 3, "Ca 3d": 3, "the rest": 1}, "shares_of_the_highest_filled_state_percent": {"O 2p": 99, "the rest": 1}, "shares_of_the_lowest_empty_state_percent": {"Ta 5d": 96, "Ca 3d": 4}}, "structure": {"cell": {"a": 3.958, "c": 21.664}, "sites": [["K", "4e", 0, 0, 0.1932], ["Ca", "2a", 0, 0, 0], ["Ta", "4e", 0, 0, 0.4048], ["O", "2b", 0, 0, 0.5], ["O", "4e", 0, 0, 0.319], ["O", "8g", 0, 0.5, 0.0851]], "relaxed_in": "r²SCAN", "starting_structure": "a calculated one, made by putting other elements into a structure from the Materials Project or the Crystallography Open Database and relaxing it with the learned potential PET-OMat"}, "ground_state": {"method": "r²SCAN", "program": "our DFT code", "energy_above_hull_meV_per_atom": 9, "magnetic_order": "none"}, "notes_on_the_results": {"notes": ["The highest energy at which K 3p holds most of the states is −11.78 eV, and the next band begins 6.00 eV above that."]}, "run_times": {"this_property": ["Our DFT code, r²SCAN single point with density of states, 2 runs (12 atoms, 7×7×7 k-mesh, 14×14×14 k-mesh for the density of states): 11 to 17 s each on 16 vCPUs (AMD EPYC).", "Of these, the runs added for the analysis of the shells (methods run: r²SCAN) used 4.5 vCPU-minutes.", "Of these, the runs added for the analysis of the band edges (methods run: r²SCAN) used 2.9 vCPU-minutes.", "A calculation may also rest on runs that weren't added for it."]}}